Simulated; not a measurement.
{"formula": "LiBaBiSe3", "space_group": "P2_1/m", "property": "refractive index and optical absorption", "method": {"name": "r²SCAN+rVV10 by independent particles, moved to HSE06's gap, without excitons, local fields, phonons or spin–orbit coupling", "program": "dft", "known_error": "In our tests on 54 crystals with direct gaps over 1.2 eV, it missed the refractive index measured below the gap by 3% on average, while Abbe numbers were about a quarter too high, and absorption near the edge was often only half the measured."}, "notes": ["If p, d or f levels of Bi form a band edge, spin–orbit coupling mixes them, which can brighten a weak or forbidden transition, though not one that parity forbids, and can shrink the spread between polarisations.", "The onsets share the error of HSE06's gap. In our tests on 56 compounds of Tl, Pb or Bi, HSE06 without spin–orbit coupling missed the measured gap by 0.5 eV on average, and was usually too wide.", "Coordinates of k are in the reciprocal axes of the conventional cell.", "The remaining notes are on the crystal's structure and ground state.", "Without spin–orbit coupling, the gap in r²SCAN+rVV10 of a compound of Pb, Bi or Po can be far wider than the real one, as it is in PbTe and Bi₂Te₃.", "With spin–orbit coupling a gap in r²SCAN+rVV10 is usually too narrow, so it needn't be nearer the real one than the gap without."], "caution": "Some of these results are doubtful; see the notes after them.", "structure": {"cell": {"a": 8.87, "b": 4.285, "c": 9.272, "beta": 104.97}, "sites": [["Li", "2e", 0.0881, 0.25, 0.0932], ["Ba", "2e", 0.1967, 0.25, 0.7462], ["Bi", "2e", 0.6735, 0.25, 0.6575], ["Se", "2e", 0.1071, 0.25, 0.3733], ["Se", "2e", 0.5525, 0.25, 0.328], ["Se", "2e", 0.7939, 0.25, 0.9803]], "relaxed_in": "r²SCAN+rVV10", "starting_structure": "a calculated one from the Alexandria database"}, "values": {"refractive_index_at_long_wavelengths": 2.85, "electronic_permittivity": 8.11, "refractive_index_at_589_nm": 3.28, "refractive_index_at_589_nm_by_polarisation": {"at 26° from c": 3.2, "at 41° from a": 3.26, "along b": 3.39}, "birefringence_at_long_wavelengths": 0.14, "birefringence_at_589_nm": 0.189, "abbe_number": null, "onset_of_direct_absorption_at_1_per_μm_eV": 2.34, "onset_above_band_gap_eV": 0.24, "onset_of_direct_absorption_at_10_per_μm_eV": 2.81, "direct_absorption_at_589_nm_per_μm": 0.26, "efficiency_of_an_ideal_solar_cell_0.5_μm_thick_by_direct_absorption_percent": 16.1}, "ground_state": {"method": "r²SCAN+rVV10", "program": "dft", "energy_above_hull_meV_per_atom": 18, "magnetic_order": "none"}, "notes_on_the_results": {"notes": ["Every transition is moved up by 0.30 eV, which makes the least direct gap 2.10 eV, as in HSE06. That is also its band gap.", "The transition across r²SCAN+rVV10's least direct gap, at a point near k = (0.53, 0, −0.24), is weak: its Kane energy 2|p|²/m is 0.46 eV, as a mean over polarisations. The first transition at that point whose mean Kane energy is 1 eV or more lies 0.70 eV higher.", "Some polarisation reaches 1 per μm at 2.11 eV, and at 2.49 eV all of them do, a spread of 0.38 eV. The first polarisation lies at 9° from a and the last perpendicular to the ab plane, 79° apart.", "Up to 9 eV, the mean ε₂, smoothed by 0.1 eV, has a peak of 19 at 4.1 eV.", "Light of 589 nm lies above the direct gap, so the index there is the real part of a complex one, which we haven't tested and which can change fast with the wavelength. The mean index rises by 0.4823 from 656 to 486 nm, for an Abbe number of 4.7, which doesn't count, since the crystal absorbs at or near those wavelengths.", "Sunlight (AM1.5G) offers 12.6 mA/cm² above the band gap of 2.10 eV, of which a film 500 nm thick on a mirror, with no reflection at its front, absorbs 9.8. With only the radiative loss of a perfect absorber with that gap, a film's efficiency would be 16.1%.", "Spin–orbit coupling, which is left out, narrows the least direct gap by 0.62 eV, and may move the onsets by as much. The absorption at 589 nm could then be much stronger. A solar cell's efficiency could be far from this one."]}, "run_times": {"this_property": ["HSE06 single point with band energies (12 atoms, 30 k-points, bands at 8 k-points): 29 s on 16 vCPUs (Intel Xeon).", "r²SCAN+rVV10 single point with independent-particle optics (12 atoms, 48 k-points, 147 bands, k·p interpolation between the k-points): 2.1 min on 4 vCPUs (Intel Xeon).", "r²SCAN+rVV10 single point with independent-particle optics (12 atoms, 48 k-points, 1 k-point for the optics, 33 empty bands): 58 s on 4 vCPUs (Intel Xeon).", "Together these used 20 vCPU-minutes."]}}